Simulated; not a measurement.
{"conductor": "Os (hcp)", "boundary": "(11-21)[1-100] symmetric tilt boundary", "disorientation_deg": 35, "series": ["The resistance of grain boundaries in Os (hcp): symmetric tilt about [1-100]", "The resistance of grain boundaries in Os (hcp): twins by 180° about the boundary's normal", "The resistance of the (11-21)[1-100] symmetric tilt boundary in hcp conductors"], "method": "Landauer transmission at zero bias between two semi-infinite perfect crystals, from plane-wave PAW DFT in our DFT code, in r²SCAN, PBEsol, LAK (the meta-GGA of Lebeda, Aschebrock and Kümmel) and PBEsol+SOC (with spin–orbit coupling), all on one structure. The junction's potential comes from a slab of 76 atoms, with about 15 Å or more of each crystal, k-points that span 38 Å or more, a Gaussian smearing of 0.1 eV and no search for lower electronic states. Each crystal's potential comes from a bulk run of its own. The plane waves fade out smoothly around 540 eV in r²SCAN, 330 eV in PBEsol, 570 eV in LAK and 330 eV in PBEsol+SOC. The conductance per area, G, is averaged over the electrons' energies at 300 K, with the atoms at rest, and is summed over 1,135 inequivalent k-points in r²SCAN, which the program refined. With G₁ and G₂ the perfect crystals' ballistic conductances, the specific resistance is 1/G − (1/G₁ + 1/G₂)/2, a formula that takes the arriving electrons' directions to be randomised. 1 fΩ m² is 10⁻¹⁵ Ω m². In r²SCAN, PBEsol, LAK and PBEsol+SOC we left out the program's second self-consistent run, at 300 K and on refined k-points.", "structure_found_by": "The clean boundary is flat, ordered and at 0 K. 1,686 trials on interatomic potentials, ranked by the learned potential PET-MAD, proposed its forms. r²SCAN relaxed the best in a periodic bicrystal, whose boundaries are about 13 Å apart, and this is the lowest that ended soundly, or the simplest that ties with it. It was then set between two perfect crystals at r²SCAN's lattice, which were held at the offset of that bicrystal's grains, and r²SCAN relaxed the 20 Å between them again, in a slab with about 7 Å or more of each.", "tests": "On 15 ordered grain boundaries in 11 conductors, 25 Å of each crystal in the slab changed the resistance by at most 0.5%. Relaxing a region about 10 Å thicker around each of those boundaries changed its resistance by at most 2%. As a second code, SIESTA with TBtrans repeated 200 of our smaller ordered boundaries in PBEsol, on the same structures and by the same formula. Of those, 95 had a guest, and 183 were drawn at random. It gave no result on 2 more. Our DFT code's whole resistance differed from SIESTA's by a median 1.3%, and by at most 20%.", "lab_check": "This method missed its lab check. As a share of what measured polycrystals show for each boundary crossed, which is itself uncertain by up to twofold, the median resistance of clean coincidence boundaries was about 90% in Al, 20% in Cu and 20% in Ni. Against less certain measurements it was about 50% in Au and 80% in Mo. Aluminium's coherent twin resisted 9 times as much as in its one measurement, in each of two programs. Earlier studies by this method missed too, as real boundaries in bulk metals resisted more than the calculated ones.", "results": {"r²SCAN": {"specific_resistance_fOhm_m2": 0.559, "conductance_per_fOhm_m2": 0.7417, "perfect_crystal's_ballistic_conductance_per_fOhm_m2": 1.27, "percent_of_channels_reflected": 41.5, "program's_estimate_of_the_k_sum's_error_in_the_conductance_percent": 0.7}, "PBEsol": {"specific_resistance_fOhm_m2": 0.552, "conductance_per_fOhm_m2": 0.7488, "perfect_crystal's_ballistic_conductance_per_fOhm_m2": 1.28, "percent_of_channels_reflected": 41.3, "program's_estimate_of_the_k_sum's_error_in_the_conductance_percent": 0.7}, "LAK": {"specific_resistance_fOhm_m2": 0.587, "conductance_per_fOhm_m2": 0.7116, "perfect_crystal's_ballistic_conductance_per_fOhm_m2": 1.22, "percent_of_channels_reflected": 41.7, "program's_estimate_of_the_k_sum's_error_in_the_conductance_percent": 0.6}, "PBEsol+SOC": {"specific_resistance_fOhm_m2": 0.586, "conductance_per_fOhm_m2": 0.7072, "perfect_crystal's_ballistic_conductance_per_fOhm_m2": 1.21, "percent_of_channels_reflected": 41.5, "program's_estimate_of_the_k_sum's_error_in_the_conductance_percent": 0.8}}, "range_across_methods_as_percent_of_their_mean": 6.1, "resistivity_that_one_such_boundary_across_a_line_every_10_nm_would_add_uOhm_cm": {"r²SCAN": 5.59, "PBEsol": 5.52, "LAK": 5.87, "PBEsol+SOC": 5.86}, "copper_calculated_likewise": {"boundary": "Σ5 (210)[001] symmetric tilt boundary", "specific_resistance_fOhm_m2": {"r²SCAN": 0.142, "PBEsol": 0.14, "LAK": 0.146}, "this_boundary's_over_that": {"r²SCAN": 3.9, "PBEsol": 3.9, "LAK": 4.0}}, "the_boundary": {"about": "In r²SCAN, for the clean boundary in the periodic bicrystal. A bond joins atoms within 3.28 Å. An atom is disturbed if its neighbours lie, as a root mean square, over a tenth of the shortest bond from their places in either grain.", "lattice_constants_A": [2.738, 2.738, 4.318], "energy_J_m2": 1.308, "excess_volume_A3_per_A2": 0.06, "repeat's_area_A2": 21.5, "the_boundary's_plane_is": "a glide plane", "disturbed_atoms_per_nm2": 18.6, "net_bonds_missing_per_nm2": 4.7, "shortest_distances_A": {"bicrystal": {"Os–Os": 2.58}, "bulk": {"Os–Os": 2.68}}}, "its_electrons": {"method": "r²SCAN", "percent_reflected_at_0.15_eV_below_the_Fermi_level_at_it_and_0.15_eV_above": [41, 41, 42], "least_and_most_Bader_charge_e": {"between_the_crystals": {"Os": [-0.03, 0.02]}, "in_the_lower_crystal": {"Os": 0.0}}}, "structure": {"repeat_in_the_plane_A": [[4.7424, 0.0, 0.0], [2.3712, 4.5294, 0.0]], "lower_crystal": {"fills_the_heights_below_A": 3.291, "vectors_A": [[4.7424, 0.0, 0.0], [-2.3712, 4.5294, 0.0], [-2.3712, 0.4138, 1.305]], "atoms_A": [["Os", -0.198, 0.103, 6.88], ["Os", 1.383, 2.161, 6.227]]}, "atoms_between_A": [["Os", 1.385, 1.336, 3.621], ["Os", 2.176, 3.809, 4.272], ["Os", 3.756, 1.751, 4.926], ["Os", 4.547, 4.223, 5.578], ["Os", 1.382, 2.163, 6.232], ["Os", 4.547, 0.104, 6.879], ["Os", 3.756, 2.576, 7.527], ["Os", 2.179, 0.519, 8.182], ["Os", 6.127, 2.99, 8.842], ["Os", 4.542, 0.938, 9.494], ["Os", 3.743, 3.427, 10.137], ["Os", 2.22, 1.353, 10.807], ["Os", 6.09, 3.815, 11.464], ["Os", 4.58, 1.785, 12.041], ["Os", 3.642, 4.225, 12.727], ["Os", 2.456, 1.96, 13.487], ["Os", 5.766, 4.05, 14.173], ["Os", 4.905, 1.551, 14.75], ["Os", 3.406, 3.618, 15.406], ["Os", 2.557, 1.162, 16.077], ["Os", 5.727, 3.202, 16.72], ["Os", 4.942, 0.726, 17.372], ["Os", 3.364, 2.784, 18.031], ["Os", 2.571, 0.312, 18.687], ["Os", 5.733, 2.368, 19.335], ["Os", 2.568, 4.428, 19.982], ["Os", 3.361, 1.959, 20.635], ["Os", 4.942, 4.016, 21.288], ["Os", 0.991, 1.544, 21.941], ["Os", 2.571, 3.6, 22.593]], "upper_crystal": {"fills_the_heights_above_A": 22.923, "vectors_A": [[-4.7424, 0.0, 0.0], [2.3712, -4.5294, 0.0], [2.3712, -0.4138, 1.305]], "atoms_A": [["Os", 7.311, 4.426, 19.986], ["Os", 5.73, 2.368, 19.334]]}}, "run_times": ["r²SCAN relaxation between two leads, in our DFT code (52 atoms): 17 s on one H100.", "r²SCAN transmission in our DFT code (76 atoms): 113 s on one H100.", "PBEsol transmission in our DFT code (76 atoms): 66 s on one H100.", "LAK transmission in our DFT code (76 atoms): 80 s on one H100.", "PBEsol+SOC transmission in our DFT code (76 atoms): 191 s on one H100."]}